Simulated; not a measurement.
{"molecule": "Ru(NMe2)2", "what": "How bis(dimethylamido)ruthenium ionises, takes up an electron and breaks into ions, in the gas", "formula": "C4H12N2Ru", "ligands": {"NMe2": "dimethylamido"}, "about": "Each species is calculated as one molecule in vacuum, in its lowest form found. Molecules are chosen to fill series, and some have never been made.", "series": ["The ions of M(NMe2)2, in the gas", "The ions of RuX2, in the gas", "The ions of Ru(NMe2)ₙ, in the gas", "Ions by the loss of NMe2 from M(NMe2)2, in the gas", "Ions by the loss of X from RuX2, in the gas", "Ions by the loss of NMe2 from Ru(NMe2)ₙ, in the gas"], "method": {"program": "PySCF 2.15.1, with density fitting. Our own code converges most of its orbitals, by direct minimisation, moves the atoms, and does some of its sums in a faster order.", "structures": "Relaxed in ωB97X-D3(BJ) and def2-TZVP (def2-SVP on C and H past 12 atoms), with core potentials beyond Kr, and with diffuse s and p functions for an anion. Differences of its forces gave the harmonic vibrations. Hirshfeld's charges and spins rest on spherical, spin-restricted Hartree–Fock atoms in their ground configurations, with fractional fillings.", "search": "A neutral's shapes, conformers and spins were searched with the learned potential OrbMol-v2, and then with DFT. Each ion was relaxed in its likely spins, first in def2-SVP, from the neutral's structure, from forms that the potential proposed and, with up to 8 atoms, from stretched and bent ones. NMe2⁺ also started with a hydrogen moved on to the radical's N, O or S. An ion is given in the lowest form that any start reached, even if its bonds changed. Other isomers weren't searched for, and may lie lower. For Ru(NMe2)2⁺, a low form with other bonds that the search had passed over was then tried in ωB97M-V. Whatever its spin, such a further form is given only if, with the shared terms, it's over 0.05 eV below the first in ωB97M-V, and below it in another functional too.", "energies": "Differences of single points on those structures, with all electrons and scalar relativity (X2C), in x2c-TZVPPall with diffuse s, p and d functions (on H, x2c-TZVPall with a diffuse s). Each electronic state is the lowest found in ωB97X-D3(BJ), and the other methods start from it. Open shells are unrestricted, and so is a singlet where that was found to lower it. The main method is ωB97M-V, whose VV10 term is added after convergence, and B2GP-PLYP is a double hybrid. Each species has the spin that is lowest in ωB97M-V, unless all three other functionals put another lower. PBE0, and r²SCAN more so, tend to spread a hole or an extra electron too widely, which makes such ions too stable. An anion counts only if it holds its electron, in ωB97M-V and at its own structure, since the energy of one that doesn't depends on the basis.", "CCSD(T)": "On BHandHLYP's determinant of the same state, in x2c-QZVPPall with diffuse s to f functions (on H, x2c-TZVPPall with diffuse s and p). The empty orbitals are cut to the natural ones with fillings over about 10⁻⁴, and MP2 adds the rest. The valence is correlated, with the outer core of groups 1 to 12 and the filled d shell of groups 13 and 14. It isn't extrapolated to a complete basis.", "shared_terms": "Every method's value includes the same spin–orbit shift, from two-component X2C with Boettger's screening, in a split-valence basis, with 30% exact and 70% non-collinear Slater exchange, whose spin part is scaled where a transition metal's spin would otherwise change. In tests that scaling itself lowered a state by up to 0.14 eV (2% of an ionisation energy), and which states had it isn't recorded. The shift can also miss much of a degenerate level's lowering, which matters most in small radicals of heavy metals. Adiabatic values and thresholds are for 0 K, with the same unscaled zero-point energies. Vertical ones have none. An affinity is positive where the anion lies below the neutral.", "neutrals_whose_search_was_refined_in_PBE0-D3(BJ)_in_dft": ["NMe2"]}, "checks_against_measurements": ["On 24 measured vertical ionisation energies of transition metals' compounds (d⁰ and d¹⁰ halides and oxides, metallocenes and two carbonyls), ωB97M-V is off by a mean of 0.22 eV (2.3%), which passes the limit of 5% that was set beforehand, as do its trends. It had no case like this one, so this counts as unchecked.", "On 23 measured adiabatic ionisation energies of transition metals' compounds (small oxides, carbonyls, Cp compounds and three monofluorides), ωB97M-V is off by a mean of 0.22 eV (2.9%), which passes the limit of 5% that was set beforehand, as do its trends. It had no case like this one, so this counts as unchecked.", "On 36 measured adiabatic electron affinities of transition metals' compounds (mostly oxides and carbonyls, with only two halides), ωB97M-V is off by a mean of 0.20 eV (9.8%), which passes the limit of 12% that was set beforehand, as do its trends. It had no case like this one, so this counts as unchecked.", "On 14 measured vertical detachment energies (two thirds of them of metal halides' closed-shell anions), ωB97M-V is off by a mean of 0.13 eV (2.7%), but that is too few to judge. It gave no value for 1 more. Its mean signed error is -2.0%, and its largest is 0.22 eV. Its differences between related molecules are 17% off, and 5 of the 5 that are clearly not zero have the right sign. The other methods' mean errors are PBE0-D3(BJ) 11.1% on 14, r²SCAN-D4 15.0% on 14, B2GP-PLYP-D3(BJ) 5.4% on 14, CCSD(T) 1.2% on 14.", "On 16 measured thresholds of dissociative ionisation (of halomethanes, three hydrides and three carbonyls), ωB97M-V is off by a mean of 0.25 eV (2.1%), which passes the limit of 3% that was set beforehand, as do its trends. It had no case like this one, so this counts as unchecked.", "Vertical affinities and the other thresholds have no check of their own."], "check_of_the_search": "120 of these molecules, of up to 25 atoms, were drawn at random and calculated again from other starts, with twice the search. Of 63 main-group ones, 59 kept their ionisation energies and adiabatic affinity within 0.05 eV (about 0.5% of an ionisation energy), and in 1 a value changed by over 0.2 eV or only one search found the ion. Of 57 with a transition metal, 54 kept their ionisation energies and adiabatic affinity within 0.05 eV (about 0.5% of an ionisation energy), and in none a value changed by over 0.2 eV or only one search found the ion.", "check_in_a_second_code": "Psi4 1.11 repeated ωB97M-V's single points for 56 small molecules drawn at random, from its own first guess and with no search for the electronic state. Of 99 adiabatic ionisation energies and affinities, 88 agree within 0.02 eV (about 0.2% of an ionisation energy, or 1% of an affinity), and 9 differ by over 0.1 eV. In 8 of those Psi4's total energies are the higher, as they would be if it stopped in a higher state. The median difference is 0.3 meV. ", "doubts": ["Some of these results are doubtful; see the notes after them."], "ionisation": {"vertical_ionisation_energy": {"eV": {"ωB97M-V": 6.59, "PBE0-D3(BJ)": 6.51, "r²SCAN-D4": 6.43, "B2GP-PLYP-D3(BJ)": 6.38, "CCSD(T)": 6.44}, "agreement": "They agree on its sign, and span 0.21 eV (3% of ωB97M-V's).", "of_which_eV": {"spin–orbit": -0.01}}, "adiabatic_ionisation_energy": {"eV": {"ωB97M-V": 6.4, "PBE0-D3(BJ)": 6.29, "r²SCAN-D4": 6.21, "B2GP-PLYP-D3(BJ)": 6.25, "CCSD(T)": 6.24}, "agreement": "They agree on its sign, and span 0.19 eV (3% of ωB97M-V's).", "of_which_eV": {"zero-point": 0.03, "spin–orbit": 0.01}}, "the_ion's_relaxation_from_the_neutral's_structure_in_ωB97M-V_eV": -0.24, "the_orbital_that_is_emptied_in_ωB97M-V": {"percent_on": {"Ru 4d": 40, "Ru 5s": 36, "N 2p": 18}, "rms_radius_Å": 1.7, "without_that_electron_it_is_a": "doublet"}}, "attachment": {"vertical_electron_affinity": {"eV": {"ωB97M-V": 0.62, "PBE0-D3(BJ)": 0.49, "r²SCAN-D4": 0.53, "B2GP-PLYP-D3(BJ)": 0.54, "CCSD(T)": 0.71}, "agreement": "They agree on its sign, and span 0.22 eV (35% of ωB97M-V's).", "of_which_eV": {"spin–orbit": 0.0}}, "adiabatic_electron_affinity": {"eV": {"ωB97M-V": 0.98, "PBE0-D3(BJ)": 0.81, "r²SCAN-D4": 0.8, "B2GP-PLYP-D3(BJ)": 0.85, "CCSD(T)": 0.99}, "agreement": "They agree on its sign, and span 0.19 eV (19% of ωB97M-V's).", "of_which_eV": {"zero-point": 0.11, "spin–orbit": 0.01}}, "anion's_vertical_detachment_energy": {"eV": {"ωB97M-V": 1.26, "PBE0-D3(BJ)": 1.01, "r²SCAN-D4": 1.04, "B2GP-PLYP-D3(BJ)": 1.24, "CCSD(T)": 1.31}, "agreement": "They agree on its sign, and span 0.30 eV (24% of ωB97M-V's).", "of_which_eV": {"spin–orbit": 0.0}}, "the_ion's_relaxation_from_the_neutral's_structure_in_ωB97M-V_eV": -0.24, "the_extra_electron's_orbital_in_the_relaxed_anion_in_ωB97M-V": {"percent_on": {"Ru 5s": 52, "Ru 4d": 42}, "rms_radius_Å": 1.9, "without_that_electron_it_is_a": "quintet"}}, "breaking": {"a_threshold_is": "The least energy that an electron has to bring, for two parts at rest in their lowest forms. An ion can appear later than that, since no barrier or rate of breaking is calculated, and attachment happens only at the molecule's resonances, which aren't calculated either. A negative threshold means that the step gives out energy. To break a bond into neutrals or an ion pair, an electron usually has to excite the molecule first, which can take several eV more than the energy given. Only the breaks that are listed were calculated, and another, such as one within a ligand or the loss of H2 or HX, may need less.", "breaks": [{"parts": [{"species": "Ru(NMe2)", "name": "(dimethylamido)ruthenium", "spins": {"Ru(NMe2)": "quartet", "Ru(NMe2)⁺": "quintet", "Ru(NMe2)⁻": "triplet"}, "in_ωB97M-V_eV": {"adiabatic ionisation energy": 6.75, "adiabatic electron affinity": 0.68}}, {"species": "NMe2", "name": "dimethylaminyl radical", "spins": {"NMe2": "doublet", "NMe2⁺": "singlet", "NMe2⁻": "singlet"}, "in_ωB97M-V_eV": {"adiabatic ionisation energy, to NMe2⁺ (rearranged)": 5.76, "adiabatic electron affinity": 0.47}, "notes": ["NMe2⁺ has 1 stretched or broken C–H bond (1.97 Å) and 1 new N–H contact at a bonding distance (1.02 Å).", "In the search's def2-SVP, the lowest form with the neutral's bonds is a triplet 3.2 eV higher, which may not be a minimum."]}], "thresholds": [{"bond dissociation energy at 0 K": "Ru(NMe2)2 → Ru(NMe2) + NMe2", "eV": {"ωB97M-V": 2.78, "PBE0-D3(BJ)": 2.81, "r²SCAN-D4": 2.92, "B2GP-PLYP-D3(BJ)": 3.03, "CCSD(T)": 3.1}, "agreement": "They agree on its sign, and span 0.32 eV (12% of ωB97M-V's).", "of_which_eV": {"zero-point": -0.14, "spin–orbit": -0.02}}, {"dissociative ionisation": "e⁻ + Ru(NMe2)2 → Ru(NMe2)⁺ + NMe2 + 2 e⁻", "eV": {"ωB97M-V": 9.53, "PBE0-D3(BJ)": 9.48, "r²SCAN-D4": 9.59, "B2GP-PLYP-D3(BJ)": 9.8, "CCSD(T)": 9.86}, "agreement": "They agree on its sign, and span 0.38 eV (4% of ωB97M-V's).", "of_which_eV": {"zero-point": -0.15, "spin–orbit": 0.0}, "dissociation_energy_of_Ru(NMe2)2⁺_into_these_in_ωB97M-V_eV": 3.13}, {"dissociative ionisation": "e⁻ + Ru(NMe2)2 → Ru(NMe2) + NMe2⁺ (rearranged) + 2 e⁻", "eV": {"ωB97M-V": 8.54, "PBE0-D3(BJ)": 8.7, "r²SCAN-D4": 8.91, "B2GP-PLYP-D3(BJ)": 8.76, "CCSD(T)": 8.84}, "agreement": "They agree on its sign, and span 0.37 eV (4% of ωB97M-V's).", "of_which_eV": {"zero-point": 0.01, "spin–orbit": -0.02}, "dissociation_energy_of_Ru(NMe2)2⁺_into_these_in_ωB97M-V_eV": 2.14}, {"dissociative attachment": "e⁻ + Ru(NMe2)2 → Ru(NMe2)⁻ + NMe2", "eV": {"ωB97M-V": 2.1, "PBE0-D3(BJ)": 2.2, "r²SCAN-D4": 2.21, "B2GP-PLYP-D3(BJ)": 2.44, "CCSD(T)": 2.29}, "agreement": "They agree on its sign, and span 0.34 eV (16% of ωB97M-V's).", "of_which_eV": {"zero-point": -0.18, "spin–orbit": -0.02}, "dissociation_energy_of_Ru(NMe2)2⁻_into_these_in_ωB97M-V_eV": 3.08}, {"dissociative attachment": "e⁻ + Ru(NMe2)2 → Ru(NMe2) + NMe2⁻", "eV": {"ωB97M-V": 2.32, "PBE0-D3(BJ)": 2.41, "r²SCAN-D4": 2.52, "B2GP-PLYP-D3(BJ)": 2.56, "CCSD(T)": 2.59}, "agreement": "They agree on its sign, and span 0.27 eV (12% of ωB97M-V's).", "of_which_eV": {"zero-point": -0.22, "spin–orbit": -0.02}, "dissociation_energy_of_Ru(NMe2)2⁻_into_these_in_ωB97M-V_eV": 3.3}, {"ion pair": "e⁻ + Ru(NMe2)2 → Ru(NMe2)⁻ + NMe2⁺ (rearranged) + e⁻", "eV": {"ωB97M-V": 7.86, "PBE0-D3(BJ)": 8.08, "r²SCAN-D4": 8.2, "B2GP-PLYP-D3(BJ)": 8.17, "CCSD(T)": 8.03}, "agreement": "They agree on its sign, and span 0.34 eV (4% of ωB97M-V's).", "of_which_eV": {"zero-point": -0.03, "spin–orbit": -0.02}}]}], "notes": ["In ωB97M-V the lowest dissociative ionisation here is e⁻ + Ru(NMe2)2 → Ru(NMe2) + NMe2⁺ (rearranged) + 2 e⁻, at 8.54 eV. It's the lowest in the other methods too.", "Of the thresholds given, the lowest whose ion keeps its own bonds is e⁻ + Ru(NMe2)2 → Ru(NMe2)⁺ + NMe2 + 2 e⁻, at 9.53 eV.", "In ωB97M-V the lowest dissociative attachment here is e⁻ + Ru(NMe2)2 → Ru(NMe2)⁻ + NMe2, at 2.10 eV. It's the lowest in the other methods too."]}, "structures": [{"species": "Ru(NMe2)2", "spin": "triplet", "⟨S²⟩_in_ωB97M-V": 2.0, "spins_relaxed": ["singlet", "triplet", "quintet"], "electronic_energies_of_other_low_spins_over_this_one_eV": {"singlet": {"ωB97M-V": 0.19, "PBE0-D3(BJ)": 0.24, "r²SCAN-D4": 0.25, "B2GP-PLYP-D3(BJ)": 0.25, "note": "This is a mixture of spins (⟨S²⟩ is 0.93 in ωB97M-V), so the pure singlet's gap may differ much. It's probably about twice as large."}, "quintet": {"ωB97M-V": 0.32, "PBE0-D3(BJ)": 0.23, "r²SCAN-D4": 0.28, "B2GP-PLYP-D3(BJ)": 0.4}}, "starts_relaxed": {"by the learned potential": 102, "by DFT": 3}, "in_ωB97X-D3(BJ)": {"parts": [{"part": "Ru", "count": 1, "Hirshfeld_charge_e": 0.29, "Hirshfeld_spin": 1.77}, {"part": "NMe2", "count": 2, "distances_Å": {"Ru–N": 1.87}, "Hirshfeld_charge_e": -0.14, "Hirshfeld_spin": 0.12}], "angles_degrees": {"N–Ru–N": [129]}, "zero_point_energy_eV": 4.466, "atoms_Å": "Ru 0.000 0.000 0.000; C -2.778 0.392 -0.791; N -1.692 0.792 0.086; C -1.898 2.116 0.647; H -2.930 1.115 -1.617; H -3.730 0.320 -0.232; H -2.568 -0.596 -1.229; H -2.802 2.137 1.285; H -2.027 2.883 -0.141; H -1.038 2.402 1.272; C 1.385 -0.267 -2.550; N 1.389 0.303 -1.214; C 2.270 1.453 -1.111; H 1.097 0.479 -3.317; H 2.388 -0.651 -2.819; H 0.677 -1.109 -2.602; H 2.217 1.883 -0.099; H 3.321 1.163 -1.301; H 2.004 2.244 -1.841"}}, {"species": "Ru(NMe2)2⁺", "spin": "doublet", "⟨S²⟩_in_ωB97M-V": 0.75, "spins_relaxed": ["doublet", "quartet", "sextet"], "electronic_energies_of_other_low_spins_over_this_one_eV": {"quartet": {"ωB97M-V": 0.24, "PBE0-D3(BJ)": 0.18, "r²SCAN-D4": 0.18, "B2GP-PLYP-D3(BJ)": 0.26}}, "starts_relaxed": {"by the learned potential": 66, "by DFT": 7}, "in_ωB97X-D3(BJ)": {"parts": [{"part": "Ru", "count": 1, "Hirshfeld_charge_e": 0.65, "Hirshfeld_spin": 0.92}, {"part": "NMe2", "count": 2, "distances_Å": {"Ru–N": 1.809}, "Hirshfeld_charge_e": 0.18, "Hirshfeld_spin": 0.04}], "angles_degrees": {"N–Ru–N": [112]}, "zero_point_energy_eV": 4.497, "atoms_Å": "Ru 0.000 0.000 0.000; C -2.628 0.456 -1.029; N -1.562 0.901 -0.139; C -1.719 2.258 0.372; H -2.700 1.117 -1.909; H -3.591 0.478 -0.495; H -2.436 -0.574 -1.367; H -2.657 2.332 0.946; H -1.759 2.983 -0.459; H -0.880 2.515 1.035; C 1.096 -0.069 -2.643; N 1.169 0.479 -1.294; C 2.029 1.649 -1.156; H 0.714 0.687 -3.349; H 2.101 -0.380 -2.973; H 0.433 -0.947 -2.662; H 2.032 1.998 -0.112; H 3.060 1.388 -1.443; H 1.679 2.466 -1.808"}}, {"species": "Ru(NMe2)2⁻", "spin": "quartet", "⟨S²⟩_in_ωB97M-V": 3.78, "spins_relaxed": ["doublet", "quartet", "sextet"], "electronic_energies_of_other_low_spins_over_this_one_eV": {"doublet": {"ωB97M-V": 0.07, "PBE0-D3(BJ)": 0.07, "r²SCAN-D4": 0.02, "B2GP-PLYP-D3(BJ)": -0.06}}, "starts_relaxed": {"by the learned potential": 48, "by DFT": 5}, "in_ωB97X-D3(BJ)": {"parts": [{"part": "Ru", "count": 1, "Hirshfeld_charge_e": 0.01, "Hirshfeld_spin": 2.63}, {"part": "NMe2", "count": 2, "distances_Å": {"Ru–N": 2.013}, "Hirshfeld_charge_e": -0.51, "Hirshfeld_spin": 0.19}], "angles_degrees": {"N–Ru–N": [180]}, "zero_point_energy_eV": 4.357, "atoms_Å": "Ru 0.000 0.000 0.000; C 2.669 0.668 1.350; N 1.847 0.778 0.178; C 2.520 1.522 -0.850; H 2.153 0.098 2.139; H 3.639 0.149 1.145; H 2.938 1.664 1.781; H 3.482 1.045 -1.164; H 1.890 1.609 -1.748; H 2.783 2.560 -0.526; C -2.133 -2.094 -0.675; N -1.848 -0.778 -0.178; C -3.058 -0.092 0.175; H -2.670 -2.728 0.074; H -1.204 -2.622 -0.945; H -2.782 -2.077 -1.586; H -3.753 0.025 -0.694; H -3.640 -0.628 0.965; H -2.840 0.918 0.558"}}], "notes_on_the_results": {"doubts": ["In the reference determinant of B2GP-PLYP-D3(BJ), Ru(NMe2)2⁺ is a mixture of spins (⟨S²⟩ is 0.95, against 0.75 for a pure doublet), which makes B2GP-PLYP-D3(BJ) less sure.", "The methods disagree on the spin of Ru(NMe2)2⁻: the doublet is lower in B2GP-PLYP-D3(BJ), by up to 0.06 eV. The relaxed Ru(NMe2)2⁻ is taken as the quartet in every method.", "The methods disagree on the spin of Ru(NMe2)⁺: the triplet is lower in ωB97M-V, by up to 0.07 eV. The relaxed Ru(NMe2)⁺ is taken as the quintet in every method.", "The singlet of Ru(NMe2)⁺ lies too close to its quintet to be sure of its spin.", "In ωB97M-V, Ru(NMe2)⁻ is a mixture of spins (⟨S²⟩ is 2.46, against 2.00 for a pure triplet), and no energy is corrected for that.", "In the reference determinant of B2GP-PLYP-D3(BJ), Ru(NMe2)2⁻ at the neutral's structure is a mixture of spins (⟨S²⟩ is 1.04, against 0.75 for a pure doublet), which makes B2GP-PLYP-D3(BJ) less sure."]}, "run_times": ["search over shapes, conformers and spins, with the learned potential OrbMol-v2, 2 runs (10 to 19 atoms): 30 to 112 s each on 4 vCPUs (AMD EPYC).", "ωB97X-D3(BJ) relaxations of a neutral species, with its vibrations, and its single points in four functionals and with spin–orbit coupling, and its ions at that structure, its Hartree–Fock orbitals and its dipole in small fields, in PySCF (19 atoms): 2,521 s on 8 vCPUs (Intel Xeon).", "CCSD(T) in a quadruple-zeta basis, in PySCF, 6 runs (19 atoms): 6,110 to 18,199 s each on 32 vCPUs (AMD EPYC).", "search over the ions' shapes, conformers and spins, with the learned potential OrbMol-v2, 3 runs (9 to 19 atoms): 27 to 113 s each on 4 vCPUs (AMD EPYC, Intel Xeon).", "ωB97X-D3(BJ) relaxations of a cation, with its vibrations, and its single points in four functionals and with spin–orbit coupling, in PySCF, 2 runs (19 atoms): 486 to 2,249 s each on 8 vCPUs (AMD EPYC).", "ωB97X-D3(BJ) relaxations of an anion, with its vibrations, and its single points in four functionals and with spin–orbit coupling, in PySCF (19 atoms): 2,027 s on 8 vCPUs (AMD EPYC).", "ωB97X-D3(BJ) relaxations of a neutral species, with its vibrations, and its single points in four functionals and with spin–orbit coupling, and its ions at that structure, its Hartree–Fock orbitals and its dipole in small fields, in PySCF, 2 runs (9 to 10 atoms): 333 to 1,782 s each on 4 vCPUs (AMD EPYC).", "CCSD(T) in a quadruple-zeta basis, in PySCF, 6 runs (10 atoms): 669 to 1,251 s each on 16 vCPUs (AMD EPYC, Intel Xeon).", "ωB97X-D3(BJ) relaxations of a cation, with its vibrations, and its single points in four functionals and with spin–orbit coupling, in PySCF, 2 runs (9 to 10 atoms): 185 to 1,375 s each on 4 vCPUs (AMD EPYC, Intel Xeon).", "ωB97X-D3(BJ) relaxations of an anion, with its vibrations, and its single points in four functionals and with spin–orbit coupling, in PySCF, 2 runs (9 to 10 atoms): 236 to 2,240 s each on 4 vCPUs (AMD EPYC).", "CCSD(T) in a quadruple-zeta basis, in PySCF, 3 runs (9 atoms): 47 to 250 s each on 4 vCPUs (AMD EPYC, Intel Xeon)."]}